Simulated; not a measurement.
{"conductor": "CuAl2 (θ phase)", "boundary": "Σ13 (510)[001] symmetric tilt boundary", "disorientation_deg": 22.6, "series": ["The resistance of grain boundaries in CuAl2 (θ phase): symmetric tilt about [001]", "The resistance of the Σ13 (510)[001] symmetric tilt boundary in θ phase conductors"], "method": "Landauer transmission at zero bias between two semi-infinite perfect crystals, from plane-wave PAW DFT in our DFT code, in r²SCAN, PBEsol and LAK (the meta-GGA of Lebeda, Aschebrock and Kümmel), all on one structure. The junction's potential comes from a slab of 251 atoms, with about 15 Å or more of each crystal, k-points that span 57 Å or more, Fermi–Dirac occupations at 300 K and no search for lower electronic states. Each crystal's potential comes from a bulk run of its own. The plane waves fade out smoothly around 450 eV in r²SCAN, 360 eV in PBEsol and 570 eV in LAK. The conductance per area, G, is averaged over the electrons' energies at 300 K, with the atoms at rest, and is summed over 892 inequivalent k-points in r²SCAN, which the program refined. With G₁ and G₂ the perfect crystals' ballistic conductances, the specific resistance is 1/G − (1/G₁ + 1/G₂)/2, a formula that takes the arriving electrons' directions to be randomised. 1 fΩ m² is 10⁻¹⁵ Ω m². In r²SCAN, PBEsol and LAK we left out the program's second self-consistent run, at 300 K and on refined k-points.", "structure_found_by": "The clean boundary is flat, ordered and at 0 K. 5,297 trials on interatomic potentials, ranked by the learned potential PET-MAD, proposed its forms, at the crystal's own composition. r²SCAN relaxed the best in a periodic bicrystal, whose boundaries are about 13 Å apart, and this is the lowest that ended soundly, or the simplest that ties with it. It was then set between two perfect crystals at r²SCAN's lattice, which were held at the offset of that bicrystal's grains, and r²SCAN relaxed the 19 Å between them again, in a slab with about 7 Å or more of each.", "tests": "On 15 ordered grain boundaries in 11 conductors, 25 Å of each crystal in the slab changed the resistance by at most 0.5%. Relaxing a region about 10 Å thicker around each of those boundaries changed its resistance by at most 2%. As a second code, SIESTA with TBtrans repeated 200 of our smaller ordered boundaries in PBEsol, on the same structures and by the same formula. Of those, 95 had a guest, and 183 were drawn at random. It gave no result on 2 more. Our DFT code's whole resistance differed from SIESTA's by a median 1.3%, and by at most 20%.", "lab_check": "We found no usable measurement of the resistance of a boundary or fault in such a compound. On elemental metals' clean boundaries this method missed its lab check, as in earlier studies, since real polycrystals resisted up to several times as much.", "doubts": ["Some of these results are doubtful; see the notes after them."], "results": {"r²SCAN": {"specific_resistance_fOhm_m2": 0.737, "conductance_per_fOhm_m2": 0.5534, "perfect_crystal's_ballistic_conductance_per_fOhm_m2": 0.935, "percent_of_channels_reflected": 40.8, "program's_estimate_of_the_k_sum's_error_in_the_conductance_percent": 0.8}, "PBEsol": {"specific_resistance_fOhm_m2": 0.673, "conductance_per_fOhm_m2": 0.5859, "perfect_crystal's_ballistic_conductance_per_fOhm_m2": 0.968, "percent_of_channels_reflected": 39.5, "program's_estimate_of_the_k_sum's_error_in_the_conductance_percent": 0.7}, "LAK": {"specific_resistance_fOhm_m2": 0.771, "conductance_per_fOhm_m2": 0.5375, "perfect_crystal's_ballistic_conductance_per_fOhm_m2": 0.918, "percent_of_channels_reflected": 41.4, "program's_estimate_of_the_k_sum's_error_in_the_conductance_percent": 0.8}}, "range_across_methods_as_percent_of_their_mean": 13.4, "resistivity_that_one_such_boundary_across_a_line_every_10_nm_would_add_uOhm_cm": {"r²SCAN": 7.37, "PBEsol": 6.73, "LAK": 7.71}, "copper_calculated_likewise": {"boundary": "Σ5 (210)[001] symmetric tilt boundary", "specific_resistance_fOhm_m2": {"r²SCAN": 0.142, "PBEsol": 0.14, "LAK": 0.146}, "this_boundary's_over_that": {"r²SCAN": 5.2, "PBEsol": 4.8, "LAK": 5.3}}, "the_boundary": {"about": "In r²SCAN, for the clean boundary in the periodic bicrystal. A bond joins unlike atoms within 3.2 Å. An atom is disturbed if its neighbours lie, as a root mean square, over a tenth of the shortest bond from their places in either grain.", "lattice_constants_A": [6.001, 6.001, 4.8], "energy_J_m2": 0.468, "excess_volume_A3_per_A2": 0.03, "repeat's_area_A2": 73.4, "the_boundary's_plane_is": "no mirror or glide plane", "disturbed_atoms_per_nm2": 49.0, "net_bonds_missing_per_nm2": 5.4, "shortest_distances_A": {"bicrystal": {"Al–Al": 2.63, "Al–Cu": 2.35, "Cu–Cu": 2.38}, "bulk": {"Al–Al": 2.7, "Al–Cu": 2.56, "Cu–Cu": 2.4}}}, "its_electrons": {"method": "r²SCAN", "percent_reflected_at_0.15_eV_below_the_Fermi_level_at_it_and_0.15_eV_above": [40, 41, 40]}, "structure": {"repeat_in_the_plane_A": [[4.7997, 0.0, 0.0], [-2.3999, 15.3006, 0.0]], "lower_crystal": {"fills_the_heights_below_A": 3.319, "vectors_A": [[4.7997, 0.0, 0.0], [2.3999, 15.3006, 0.0], [0.0, -5.8849, 1.177]], "atoms_A": [["Cu", 0.721, 5.033, 4.416], ["Cu", 3.121, 5.033, 4.416], ["Al", -0.479, 1.341, 6.129], ["Al", 1.921, 6.371, 6.234], ["Al", -0.479, 4.497, 6.608], ["Al", 1.921, 3.215, 5.754]]}, "atoms_between_A": [["Al", 1.923, 14.981, 3.399], ["Al", -0.472, 13.114, 3.766], ["Al", 4.322, 2.833, 3.88], ["Al", 1.923, 0.96, 4.26], ["Cu", 0.725, 5.021, 4.417], ["Cu", 3.123, 5.022, 4.423], ["Al", 1.91, 9.098, 4.57], ["Al", -0.488, 7.217, 4.943], ["Al", 1.924, 12.259, 5.05], ["Al", -0.489, 10.388, 5.431], ["Cu", -1.671, 14.443, 5.591], ["Cu", 0.73, 14.444, 5.601], ["Al", 1.929, 3.205, 5.777], ["Al", 4.335, 1.342, 6.142], ["Al", 1.909, 6.372, 6.221], ["Al", -0.468, 4.472, 6.614], ["Cu", 3.098, 8.563, 6.749], ["Cu", 0.699, 8.562, 6.759], ["Al", -0.454, 12.626, 6.95], ["Al", 1.917, 10.757, 7.304], ["Al", 1.937, 0.487, 7.396], ["Al", 1.95, 13.88, 7.778], ["Cu", 3.14, 2.66, 7.975], ["Cu", 0.741, 2.673, 7.983], ["Al", -0.54, 6.74, 8.069], ["Al", 1.888, 4.848, 8.455], ["Al", -0.487, 9.93, 8.522], ["Al", 1.872, 8.0, 8.918], ["Cu", -1.65, 12.079, 9.128], ["Cu", 0.764, 12.064, 9.18], ["Al", 4.409, 0.844, 9.262], ["Al", -0.3, 14.255, 9.601], ["Al", -0.514, 4.003, 9.787], ["Al", 2.021, 2.141, 10.159], ["Cu", 0.618, 6.193, 10.218], ["Cu", 3.024, 6.17, 10.255], ["Al", 1.861, 10.239, 10.491], ["Al", -0.608, 8.437, 10.684], ["Al", 2.106, 13.385, 10.985], ["Al", -0.53, 11.472, 11.279], ["Cu", 0.943, 0.236, 11.281], ["Cu", 3.34, 0.278, 11.511], ["Al", 1.775, 4.468, 11.738], ["Al", 1.766, 7.68, 11.758], ["Al", 4.412, 2.468, 12.098], ["Cu", -0.602, 5.093, 12.178], ["Cu", 3.031, 9.715, 12.66], ["Cu", 1.956, 2.019, 12.733], ["Al", 0.149, 13.609, 12.851], ["Al", 0.628, 9.995, 13.288], ["Al", -0.706, 7.536, 13.395], ["Al", 2.62, 12.117, 13.494], ["Al", 0.308, -0.006, 13.536], ["Al", 3.052, 3.848, 14.067], ["Cu", 1.722, 7.871, 14.119], ["Al", 0.737, 5.507, 14.253], ["Al", 2.78, 0.671, 14.656], ["Al", 0.628, 2.524, 14.845], ["Cu", -0.875, 13.709, 15.082], ["Cu", 1.523, 13.762, 15.085], ["Al", 2.884, 9.763, 15.21], ["Al", 0.412, 11.556, 15.522], ["Al", 3.011, 6.544, 15.749], ["Al", 0.465, 8.459, 16.108], ["Cu", -0.591, 4.352, 16.187], ["Cu", 1.795, 4.358, 16.208], ["Al", 0.391, 0.286, 16.403], ["Al", 2.914, 2.202, 16.822], ["Al", 2.796, 12.443, 16.885], ["Al", 0.387, 14.317, 17.26], ["Cu", -0.745, 10.258, 17.371], ["Cu", 1.658, 10.281, 17.394], ["Al", 0.562, 6.17, 17.552], ["Al", 2.875, 8.083, 17.952], ["Al", 0.518, 3.036, 18.051], ["Al", 2.957, 4.902, 18.403], ["Cu", 4.056, 0.833, 18.588], ["Cu", 1.651, 0.837, 18.585], ["Al", 0.464, 12.063, 18.739], ["Al", -1.94, 13.949, 19.122], ["Al", 0.48, 8.92, 19.2], ["Al", 2.86, 10.79, 19.577], ["Cu", -0.691, 6.725, 19.727], ["Cu", 1.708, 6.72, 19.752], ["Al", 2.871, 2.657, 19.916], ["Al", 0.496, 4.539, 20.285], ["Al", 0.458, 14.797, 20.401], ["Al", 0.473, 1.378, 20.777], ["Cu", -0.732, 12.601, 20.917], ["Cu", 1.671, 12.61, 20.925], ["Al", 2.892, 8.54, 21.076], ["Al", 0.472, 10.417, 21.452], ["Al", 2.899, 5.396, 21.563], ["Al", 0.49, 7.269, 21.934], ["Cu", 1.679, 3.207, 22.109], ["Cu", 4.082, 3.203, 22.108], ["Al", -1.925, 14.426, 22.261]], "upper_crystal": {"fills_the_heights_above_A": 22.444, "vectors_A": [[-4.7997, 0.0, 0.0], [-2.3999, -15.3006, 0.0], [0.0, 5.8849, 1.177]], "atoms_A": [["Cu", 1.679, 10.267, 17.387], ["Cu", -0.721, 10.267, 17.387], ["Al", 2.879, 13.96, 19.1], ["Al", 0.479, 8.929, 19.205], ["Al", 2.879, 10.803, 19.58], ["Al", 0.479, 12.085, 18.725]]}}, "notes_on_the_results": {"doubts": ["Its disturbed atoms lie in separate layers, or spread over more than 9 Å, so it may include a fault beside the named boundary, and its values are those of the whole.", "Few or none of the search's random starts led straight to this form, so a lower one may well exist."]}, "run_times": ["r²SCAN relaxation between two leads, in our DFT code (169 atoms): 251 s on 32 vCPUs (Intel Xeon).", "r²SCAN transmission in our DFT code (251 atoms): 5,960 s on 32 vCPUs (AMD EPYC).", "PBEsol transmission in our DFT code (251 atoms): 3,420 s on 32 vCPUs (AMD EPYC).", "LAK transmission in our DFT code, in which at least one calculation stopped for want of memory: 1,072 s on 32 vCPUs (AMD EPYC).", "LAK transmission in our DFT code (251 atoms): 507 s on one H100."]}